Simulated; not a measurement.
{"formula": "Ba2Pd5Ga3", "space_group": "Ibam", "property": "plasma frequency and Fermi velocity", "method": {"name": "r²SCAN", "program": "The DFT code and BoltzTraP2 26.3.1", "known_error": "In our tests on 28 metals, its plasma frequencies missed the measured ones by 13% in the median and were mostly too high, most of all in the magnets Fe and FeSn, at 1.7 and 2.6 times the measured."}, "notes": ["BoltzTraP2 interpolated the bands from 1586 irreducible k-points. The sums over the Fermi surface are at 300 K, without spin–orbit coupling. The plasma frequency is Drude's, unscreened. All electrons are taken to have one mean free path λ, which isn't calculated. Correlations that make electrons heavier are left out."], "values": {"plasma_frequency_eV": 2.96, "rms_fermi_velocity_1e5_m_per_s": 4.4, "resistivity_times_mean_free_path_1e-16_ohm_m2": 27.1, "lowest_plasma_frequency_eV": 2.26, "highest_plasma_frequency_eV": 3.31, "resistivity_times_mean_free_path_along_best_axis_1e-16_ohm_m2": 22.8, "resistivity_times_mean_free_path_along_worst_axis_1e-16_ohm_m2": 39.4}, "structure": {"cell": {"a": 10.077, "b": 12.91, "c": 6.516}, "sites": [["Ba", "8j", 0.2488, 0.3655, 0], ["Pd", "4a", 0, 0, 0.25], ["Pd", "8g", 0, 0.2341, 0.25], ["Pd", "8j", 0.1234, 0.615, 0], ["Ga", "4b", 0.5, 0, 0.25], ["Ga", "8j", 0.1196, 0.1174, 0]], "relaxed_in": "r²SCAN", "starting_structure": "a calculated one from the Alexandria database"}, "ground_state": {"method": "r²SCAN", "program": "dft", "energy_above_hull_meV_per_atom": 79, "magnetic_order": "none"}, "notes_on_the_results": {"notes": ["The plasma frequency is 3.31 eV along c, 3.19 along b and 2.26 along a, with a root mean square of 2.96. On their own k-mesh, these sums have 0.37 states per eV and atom at the Fermi level.", "The resistivity times λ is 22.8 × 10⁻¹⁶ Ω m² along c, 24.0 along b and 39.4 along a, with a harmonic mean of 27.1."]}, "run_times": {"this_property": ["r²SCAN single point with band energies, 11 runs (20 atoms, 96 k-points): from 26 s (bands at 38 k-points) to 2.2 min (bands at 320 k-points) on 16 vCPUs (Intel Xeon), summing to 17 min.", "BoltzTraP2, band interpolation and Boltzmann transport, 5 runs (20 atoms, 7 bands): from 3 s (38 irreducible k-points) to 22 s (1,586 irreducible k-points) on 4 vCPUs (Intel Xeon), summing to 37 s.", "Together these used 4.5 vCPU-hours."]}}